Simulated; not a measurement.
{"film": "hydrogenated amorphous carbon (a-C:H) with 36% H", "guest": "Ag", "charge": "0", "method": "Plane-wave PAW DFT in our DFT code, at Γ, in fixed periodic cells with one added atom of the guest. Many starts were proposed by a learned potential, and r²SCAN found every structure here, with a cutoff of 330 eV, coarse grids and a held total spin. Energies are single points at those structures, with a free spin and the program's search for lower electronic states, in r²SCAN, r²SCAN+rVV10 and PBEsol at 570 eV, and in HSE06 and DD-PBE0 at 510 eV. (The cutoffs are smooth, and the program's warnings quote their upper ends, 10% higher.) Another method may prefer another site, spin or path than r²SCAN's. DD-PBE0 is PBE0 with 1/ε∞ of exact exchange, here 0.27. A full shell with a wide gap was tested for a magnetic state only in r²SCAN. There is no spin–orbit coupling, and no thermal or zero-point term. A cell's highest filled and lowest empty Kohn–Sham levels are given where they lie at the guest, shifted for its images, which can put them outside the gap.", "cells": "The film is modelled by 5 periodic cells, with no surface, which were chosen from 12 for a low energy and a wide gap. Each was built from chosen groups, with no dangling bond, by Wooten, Winer and Weaire's bond switching on our own rough springs, at a chosen 1.75 g/cm³, so its chemistry is assumed, and a deposited film has more defects. The learned potential PET-MAD-S 1.6 then relaxed each, with or without a brief anneal, and kept whichever of 20 or more local disturbances lowered it, and r²SCAN+rVV10 relaxed it to zero stress. This record uses 2 of them.", "check_against_measurements": "This film and charge haven't been checked. In the method's main check, which it missed, singly charged ions' barriers in SiO₂ and As₂Se₃ were about a quarter too low. Six looser comparisons were from 56% too low to 31% too high, and four disputed or doubtful measurements were missed by factors of 2 to 9.", "known_errors": "Cells' barriers scatter by a median 21% of their mean. A missed chain leaves a barrier too high, and a missed site too low. Searched twice as hard from another seed, 11 barriers under 2.8 eV moved by a mean of 7% (37% at worst). Higher ones are usually too high: 11 moved by a mean of 12% (39% at worst), mostly downwards. The RPA, at r²SCAN's structures, differed from 113 full shells' barriers by a mean of 4%, and VASP's r²SCAN from 14 barriers by 1%. In cells four times as large, 9 barriers at charge +1 moved by a mean of 1.4%, and 3 other saddles weren't found again. Real films have rarer and deeper traps, and other defects, than a few small cells do.", "film_alone": {"atoms_in_a_cell": {"C": 96, "H": 54}, "density_g_per_cm3": 1.75, "r²SCAN_permittivity_at_Γ_as_a_median_of_three_cells": {"static": 3.82, "optical": 3.73}, "gap_at_Γ_eV": {"r²SCAN": 2.42, "r²SCAN+rVV10": 2.41, "PBEsol": 2.22, "HSE06": 3.15, "DD-PBE0": 4.03}}, "definitions": "A cell's barrier is the highest top on the lowest chain of hops found that takes the guest from its lowest site to a site at least 10 Å away, and counts from the lowest site. The search, in r²SCAN, pulled the guest from the low sites in many directions, ran elastic bands between some of them, converged the saddles that mattered, and relaxed to both sides of each. The other methods were run only at the first site and r²SCAN's one or two highest tops, so they can miss their own highest. It's that atom's own barrier, with no field and no other defect. The charge is the whole cell's, and the barrier has no correction for its images. The film's strain energy is that of its atoms as they stand, with the guest taken away, over the untouched film. Its lasting change compares the last site with the first, each emptied and relaxed. Two of the film's atoms count as bonded up to 0.33 Å over their covalent radii's sum, unless both are Si, Ge, B or P and they share two or more N, O or C neighbours. A bond is listed as broken or made only if their distance also changes by over 0.5 Å, and a metal's contacts with metals, Si or Ge aren't listed.", "this_charge's_mean_energy_over_the_stablest_at_mid-gap_eV": {"r²SCAN": 0.0, "HSE06": 0.0}, "methods_spread_percent_of_r²SCAN's": 17, "methods_agree_on_the_cells'_order": true, "rates": {"about": "log₁₀ of the rate a second of such a move, from each method's mean barrier, with an assumed prefactor of 10¹³ a second, no field, and the film and the charge unchanged. An error of 0.2 eV is 1.5 powers of ten at 400 °C.", "100 °C": {"r²SCAN": -5.0, "r²SCAN+rVV10": -5.0, "PBEsol": -2.5, "HSE06": -5.1, "DD-PBE0": -5.6, "r²SCAN's_slowest_and_fastest_cells": [-5.1, -4.8]}, "400 °C": {"r²SCAN": 3.0, "r²SCAN+rVV10": 3.0, "PBEsol": 4.4, "HSE06": 3.0, "DD-PBE0": 2.7, "r²SCAN's_slowest_and_fastest_cells": [3.0, 3.1]}}, "by_cell": {"cell 1": {"search": "199 pulls and 20 bands met 60 sites and 14 converged saddles, in 7,975 force calls, of which the last 3,935 gained little or nothing.", "r²SCAN": {"lowest_site": {"film's_bonds_changed": {"broken": {"C–C": 1}}, "neighbours_Å": "C 2.12, H 2.34, C 2.45, C 2.49", "guest's_Bader_charge_e": 0.32, "cell's_moment_μB": 1.0, "guest's_Hirshfeld_moment_μB": 0.03, "film's_strain_energy_eV": 2.05, "atoms_within_3.6_Å_of_the_guest_xyz": "C -0.79 1.54 -1.22; H 2.22 -0.74 0.09; C 0.21 -2.14 1.17; C -0.41 -1.34 2.06; H -1.87 1.40 -1.08; H -0.57 1.24 -2.25; H -0.30 -2.59 0.33; H -2.04 1.01 1.35; H 1.20 2.33 1.17; C 2.07 1.69 1.17; C 1.99 0.65 2.08; C -1.78 -0.94 2.23; C 0.84 0.53 2.87; H -0.16 -0.95 -2.95; C -0.39 2.93 -0.96; C 2.66 -1.41 0.83; C -2.40 0.23 2.01; C 1.64 -2.38 1.50; H 0.12 1.33 3.00; C 0.53 -0.89 3.21; H 2.81 1.70 -0.82"}, "highest_top": {"distance_from_the_lowest_site_Å": 2.4, "film's_bonds_changed_since_then": "none", "neighbours_Å": "H 2.31, C 2.39", "guest's_Bader_charge_e": 0.17, "cell's_moment_μB": 1.0, "guest's_Hirshfeld_moment_μB": 0.36, "film's_strain_energy_eV": 1.21, "atoms_within_3.6_Å_of_the_guest_xyz": "H -0.66 -0.83 -2.05; C 2.05 0.61 1.06; H 1.52 0.13 1.87; H -2.10 -1.02 -0.73; H -2.34 0.09 1.15; H 2.59 -0.03 0.37; H -0.38 0.12 2.72; C 1.81 2.01 0.72; H 1.47 -1.85 -1.56; H 0.96 2.11 -1.64; H -0.29 0.63 -2.93; C -0.80 -0.33 -3.02; H -0.05 -2.59 -1.89; H 0.43 2.37 2.26; C 1.01 2.81 1.46; H 2.77 0.14 -1.97; C -3.17 -1.14 -0.90; C -0.72 -0.67 3.38; C 0.98 -2.56 -2.23"}, "hops": [{"top_eV": 0.62, "neighbours_at_the_top_Å": "C 2.07, H 2.27, C 2.55, C 2.55", "next_site_eV": 0.48, "neighbours_there_Å": "H 2.06, C 2.12, H 2.21, H 2.23", "guest_moves_Å": 2.7, "film's_largest_move_Å": 2.5, "lesser_sites_passed": 1}, {"top_eV": 1.34, "neighbours_at_the_top_Å": "H 2.31, C 2.39", "next_site_eV": 0.21, "neighbours_there_Å": "C 2.50", "guest_moves_Å": 1.5, "film's_largest_move_Å": 1.1}, {"top_eV": 0.64, "neighbours_at_the_top_Å": "H 2.02, C 2.62, C 2.69", "next_site_eV": 0.21, "neighbours_there_Å": "C 2.30, C 2.32, H 2.34, C 2.42", "guest_moves_Å": 3.6, "film's_largest_move_Å": 0.1}, {"top_eV": 1.01, "top_is": "a site with next to no barrier beside it", "neighbours_at_the_top_Å": "H 2.06, H 2.17, C 2.30, C 2.59", "next_site_eV": 0.59, "neighbours_there_Å": "H 2.21, H 2.25, H 2.33, C 2.61, C 2.61", "guest_moves_Å": 4.3, "film's_largest_move_Å": 0.2, "lesser_sites_passed": 1}, {"top_eV": 0.83, "neighbours_at_the_top_Å": "H 2.06, H 2.19, H 2.25", "next_site_eV": 0.11, "neighbours_there_Å": "H 2.21, H 2.23, C 2.28", "guest_moves_Å": 5.4, "film's_largest_move_Å": 0.3}], "film's_bonds_changed_at_the_end": {"made": {"C–C": 1}}, "lasting_change_in_the_film_eV": 0.0}}, "cell 2": {"search": "185 pulls and 11 bands met 40 sites and 11 converged saddles, in 7,232 force calls, of which the last 3,795 gained little or nothing.", "r²SCAN": {"lowest_site": {"film's_bonds_changed": {"broken": {"C–H": 1}}, "neighbours_Å": "H 1.64, C 2.50, C 2.60, C 2.72", "guest's_Bader_charge_e": 0.24, "cell's_moment_μB": 1.0, "film's_strain_energy_eV": 2.75, "atoms_within_3.6_Å_of_the_guest_xyz": "H 1.04 0.97 -0.82; C -2.04 -0.86 1.16; H 1.02 -2.25 -0.55; C -1.86 -1.81 0.21; C 1.53 -1.45 1.72; H 0.00 0.62 2.66; C 0.36 -2.11 1.86; C -2.77 0.28 0.60; H 2.61 -1.44 -0.15; C -2.49 -1.41 -0.99; H -0.47 2.97 -0.83; C -3.12 -0.15 -0.77; C 0.33 -0.20 3.31; C -0.44 -1.46 2.99; C 2.70 -1.79 0.88; C 0.81 -3.29 -0.32; C 1.74 -0.57 2.90; C -1.90 -1.22 2.59; C -0.04 -3.28 1.03; H -0.40 -2.79 -2.00; C -1.47 -3.18 0.51"}, "highest_top": {"distance_from_the_lowest_site_Å": 4.1, "film's_bonds_changed_since_then": "none", "neighbours_Å": "H 1.83, C 2.73", "guest's_Bader_charge_e": 0.26, "cell's_moment_μB": 1.0, "guest's_Hirshfeld_moment_μB": 0.17, "film's_strain_energy_eV": 2.15, "atoms_within_3.6_Å_of_the_guest_xyz": "H -0.29 0.28 1.79; H -0.20 2.21 0.96; C -0.18 2.70 0.00; C -1.90 -1.85 0.68; C -1.57 -0.47 -2.29; C -1.61 -2.32 -0.61; H 2.12 0.04 -2.26; C -2.81 -0.78 1.06; C -3.01 0.82 -0.66; C -2.60 1.89 0.04; H -0.83 -3.07 -0.67; C -1.42 -0.17 2.92; C -1.25 -2.43 1.86; C -1.60 2.89 -0.56; C -0.96 -1.55 2.82; C -0.71 -0.21 -3.27; H 2.30 2.27 1.01; C -2.62 0.58 -2.09; C -2.10 -1.83 -1.95; C 0.99 3.29 -0.33; C -2.66 -0.02 2.21; H 1.09 -2.90 1.82"}, "hops": [{"top_eV": 0.26, "neighbours_at_the_top_Å": "H 1.64, C 2.45, C 2.65", "next_site_eV": 0.1, "neighbours_there_Å": "H 1.65, C 2.31", "guest_moves_Å": 4.8, "film's_largest_move_Å": 3.2, "lesser_sites_passed": 3}, {"neighbours_at_the_top_Å": "H 1.83, C 2.73", "next_site_eV": 0.38, "neighbours_there_Å": "C 2.57", "guest_moves_Å": 0.4, "film's_largest_move_Å": 3.0}, {"top_eV": 0.94, "neighbours_at_the_top_Å": "H 1.95, C 2.20, C 2.26, H 2.35", "next_site_eV": 0.49, "neighbours_there_Å": "H 2.15, C 2.32", "guest_moves_Å": 3.4, "film's_largest_move_Å": 0.8}, {"top_eV": 1.1, "neighbours_at_the_top_Å": "H 1.96, H 1.96, H 2.20, H 2.20, H 2.29", "next_site_eV": 0.29, "neighbours_there_Å": "C 2.64", "guest_moves_Å": 4.8, "film's_largest_move_Å": 0.2}], "film's_bonds_changed_at_the_end": {"made": {"C–H": 1}}, "lasting_change_in_the_film_eV": -2.76}}}, "doubts": ["Some of these results are doubtful; see the notes after them."], "notes_on_the_results": {"doubts": ["At the lowest site in cell 2, in r²SCAN, r²SCAN+rVV10, PBEsol, HSE06 and DD-PBE0, much of the spin lies in the film, away from the guest.", "At the lowest site in cell 2, the program questions the state or energy in r²SCAN+rVV10, PBEsol, HSE06 and DD-PBE0 (unconfirmed_state).", "At the highest top in cell 2, in r²SCAN and r²SCAN+rVV10, much of the spin lies in the film, away from the guest.", "In the single step over the highest top in cell 2, one of the film's atoms moves 3.0 Å, and the guest only 0.4 Å. That may be what frees the guest, or a lower chain may avoid it."]}, "run_times": ["further relaxations at one charge, in r²SCAN at the searches' cutoff, in our DFT code, 2 runs (151 atoms): 89 to 110 s each on one H100.", "a stretch of the search for hops, in r²SCAN at the searches' cutoff, in our DFT code, 2 runs (151 atoms): 1,184 to 1,401 s each on one H100.", "bands that could complete a lower chain, in r²SCAN at the searches' cutoff, in our DFT code (151 atoms): 82 s on one H100.", "single points in r²SCAN, with the search for lower states, in our DFT code, 7 runs (150 to 151 atoms): 137 to 837 s each on 8 vCPUs (AMD EPYC 9755).", "single points in r²SCAN, then r²SCAN+rVV10, then PBEsol, with the search for lower states, in our DFT code, 4 runs (151 atoms): 256 to 368 s each on 8 vCPUs (AMD EPYC 9755).", "single points in HSE06, then DD-PBE0, with the search for lower states, in our DFT code, 4 runs (151 atoms): 29 to 51 s each on one H100.", "relaxations of the film with the guest taken out, in r²SCAN at the searches' cutoff, in our DFT code, 2 runs (150 atoms): 148 to 188 s each on 4 vCPUs (AMD EPYC 9755)."]}